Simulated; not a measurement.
{"formula": "CaCuSF", "space_group": "P4/nmm", "property": "point defect", "of": {"defect": "N on S's site"}, "method": {"name": "HSE06 supercell at one k-point, with the atoms held where r²SCAN left them after a search in PBEsol, and corrected for its size", "program": "VASP 6.6.1, with our DFT code for the band gap and the permittivities, and pydefect 0.10.1 for the correction"}, "notes": ["Charges from +1 to −1 were calculated, in a supercell of 64 atoms whose images lie 10.7 Å apart. There, at one mean-value k-point, away from Γ, VASP relaxed ten defect structures with PBEsol, and then, with r²SCAN, the best at each charge that the defect held. A relaxation stops, often at its first step in the second functional, once it is predicted to gain under 4 meV more in the first or 8 meV in the second, and that gain is counted. One that runs out of steps may have up to 50 meV left. The size correction (after Kumagai and Oba) uses a static permittivity of 12.2 to 14.8 by axis.", "Each charge's spin was chosen at a k-point that splits degenerate levels, and in PBEsol unless another came close there, so a higher one may be the true one. Only the nearest neighbours are listed, so longer bonds may be left out.", "The remaining notes are on the crystal's structure and ground state.", "r²SCAN puts Cu's and Ag's filled d levels too high, so such a compound's gap is typically 0.6 to 1.1 eV too narrow, and can close."], "caution": "Some of these results are doubtful; see the notes after them.", "values": {"host_band_gap_eV": 2.9, "stable_charges": null, "transition_levels": null}, "structure": {"origin_choice": 2, "cell": {"a": 3.784, "c": 8.382}, "sites": [["Ca", "2c", 0.25, 0.25, 0.3402], ["Cu", "2a", 0.75, 0.25, 0], ["S", "2c", 0.25, 0.25, 0.8247], ["F", "2b", 0.75, 0.25, 0.5]], "relaxed_in": "r²SCAN", "starting_structure": "a calculated one, made by putting other elements into a structure from the Materials Project or the Crystallography Open Database and relaxing it with the learned potential PET-OMat"}, "ground_state": {"method": "r²SCAN", "program": "our DFT code", "energy_above_hull_meV_per_atom": 3, "magnetic_order": "none"}, "notes_on_the_results": {"notes": ["VASP then ran HSE06 on two of the defect's structures and on the perfect cell, with the atoms held. Those are the states that were stable in r²SCAN or might become so, and the hybrid hasn't tested any other charge. The valence-band top is the perfect cell's highest level, moved by r²SCAN's step from its k-point to the true top, and the gap of 2.9 eV is HSE06's by our DFT code.", "A charge of +1 isn't counted, since its last carriers may belong to the host, and stay near the defect only in so small a cell. But it may be a real state of the defect.", "As the Fermi level rises through the gap, the defect's charge seems to go from +1 to −1. (+1/−1) isn't settled: at a charge of 0, the search for a trapped hole found only one that has at most a quarter of its orbital on any one atom, and whose depth this method can't give. Such a carrier can still be a small polaron that one atom shares with its neighbours. By r²SCAN or r²SCAN+rVV10, with the self-interaction taken out, most that we examined had over two thirds of their orbital on seven atoms. Whatever that state's energy, the charges +1 and −1 cross 0.53 eV above the valence-band top and 2.37 eV below the conduction-band bottom, so the acceptor level is at least that deep. The charge of +1 may not be stable at all, since the state at a charge of 0 may lie lower.", "Counting from the valence-band top, the study from r²SCAN's energies, in the same gap, has (+1/−1) unsettled at 0.51 eV. Not all of that study's levels are settled.", "At a charge of −1, it has 4 Cu at 2.00 to 2.11 Å and 4 Ca at 2.93 to 2.97 Å, where S had 4 Cu at 2.40 Å and 4 Ca at 3.01 Å. At a charge of +1, with two unpaired electrons and 33% of the atoms' spin on one N, it has 4 Cu at 1.94 to 1.99 Å and 1 Ca at 3.20 Å, where S had 4 Cu at 2.40 Å and 4 Ca at 3.01 Å (of which 3 Ca are now 3.22 to 3.34 Å away), and lies 0.5 Å off the site.", "HSE06 often makes so wide a gap too narrow, by a few tenths of an eV or, in the widest, by over 2 eV, so levels may lie further from one edge or both than is given, and one just inside the true gap may be missed."], "on_the_method": {"known_error": "Only two deep acceptors' levels were checked, which were 0.06 and 0.13 eV deeper than measured."}}, "run_times": {"this_property": ["Our DFT code, r²SCAN single point (8 atoms, 72 k-points): 7 s on 4 vCPUs (AMD EPYC).", "Our DFT code, HSE06 single point (8 atoms, 72 k-points): 14 s on 16 vCPUs (AMD EPYC).", "Our DFT code, r²SCAN single point with band energies (8 atoms, 144 k-points, bands at 4 k-points): 9 s on 4 vCPUs (AMD EPYC).", "Our DFT code, r²SCAN DFPT Γ-point phonons, permittivity and Born charges with their ground state (8 atoms, 128 k-points, further k-points of its own for the field's response): 27 s on 16 vCPUs (AMD EPYC).", "pydefect, finite-size charge corrections, 19 runs: 1 to 4 s each on 4 vCPUs (AMD EPYC), summing to 47 s.", "Its runs, timed or not, include those on the perfect crystal, and the semilocal search for the defect's structures."]}}